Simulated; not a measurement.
{"formula": "Ti2TaNbC4", "space_group": "P2/m", "property": "relaxed structure and formation energy", "method": {"name": "r²SCAN", "program": "dft", "known_error": "On alloys and other crystals with few anions or none in our tests, it missed measured formation enthalpies by 0.05 eV per atom and volumes by 1.5% on average. Its competing phases and elements may have used any of our builds. Put on one zero, their energies agreed within 0.13 meV per atom in nine of ten, but about one magnetic run in fifty ended in another state."}, "notes": ["A learned potential took the relaxation's first steps, and DFT finished it. No distortion of lower symmetry was looked for, except any that an order of spins or orbitals brings, so the crystal may be unstable against one.", "The values with spin–orbit coupling rest on a further run, with no atom moved. All the others leave it out.", "The hull is built from a list of measured and predicted phases of these elements, in the same method. Most of those were relaxed by a learned potential and then loosely by DFT, which in a few left the potential's cell as it was.", "In our tests the cohesive energies of 22 transition metals missed by 0.4 eV per atom on average, and a compound carries its elements' errors in proportion.", "The states at the Fermi level are averaged over about 0.1 eV.", "A label such as Ti1 counts that element's sites, in the structure's order.", "Our list of phases has no other structure of this formula, so none was compared."], "structure": {"cell": {"a": 5.384, "b": 3.118, "c": 5.399, "beta": 109.53}, "sites": [["Ti", "1a", 0, 0, 0], ["Ti", "1f", 0, 0.5, 0.5], ["Ta", "1e", 0.5, 0.5, 0], ["Nb", "1g", 0.5, 0, 0.5], ["C", "2m", 0.2461, 0, 0.75], ["C", "2n", 0.2452, 0.5, 0.247]], "relaxed_in": "r²SCAN", "before_relaxation": {"source": "a calculated one from the Alexandria database", "space_group": "P2/m", "cell": {"a": 5.405, "b": 3.127, "c": 5.422, "beta": 109.58}, "sites": [["Ti", "1a", 0, 0, 0], ["Ti", "1f", 0, 0.5, 0.5], ["Ta", "1e", 0.5, 0.5, 0], ["Nb", "1g", 0.5, 0, 0.5], ["C", "2m", 0.2452, 0, 0.7503], ["C", "2n", 0.244, 0.5, 0.2465]]}}, "values": {"formation_energy_eV_per_atom": -0.868, "energy_above_hull_meV_per_atom": 9, "cohesive_energy_eV_per_atom": 7.64, "band_gap_eV": 0.0, "states_at_fermi_level_per_eV_per_atom": 0.3, "unenhanced_sommerfeld_coefficient_mJ_per_K2_per_mol_of_atoms": 0.7, "density_g_per_cm3": 8.12, "volume_Å3_per_atom": 10.68, "magnetic_order": "none", "formation_energy_with_spin_orbit_eV_per_atom": -0.866, "band_gap_with_spin_orbit_eV": 0.0, "states_at_fermi_level_with_spin_orbit_per_eV_per_atom": 0.3, "dimensions_of_bonding": 3, "is_polar": false, "nearest_neighbours_Å": {"Ti–C": 2.18, "Ta–C": 2.21, "Nb–C": 2.22}, "neighbours": {"Ti1": "6 C (2 at 2.18 and 4 at 2.19 Å), 2 Nb at 3.11 Å, 4 Ta at 3.11 Å and 6 Ti at 3.12 Å [TiC₆ octahedron]", "Ti2": "6 C at 2.19 Å, 2 Ta at 3.11 Å, 4 Nb at 3.11 Å and 6 Ti at 3.12 Å [TiC₆ octahedron]", "Ta": "6 C at 2.21 Å, 6 Ti at 3.11 Å, 4 Nb at 3.12 Å and 2 Ta at 3.12 Å [TaC₆ octahedron]", "Nb": "6 C at 2.22 Å, 6 Ti at 3.11 Å, 4 Ta at 3.12 Å and 2 Nb at 3.12 Å [NbC₆ octahedron]", "C1": "3 Ti (1 at 2.18 and 2 at 2.19 Å), 2 Ta at 2.21 Å and 1 Nb at 2.22 Å", "C2": "3 Ti at 2.19 Å, 1 Ta at 2.21 Å and 2 Nb at 2.22 Å"}, "lowest_mixture_of_other_formulas": [{"formula": "Ti3Ta2C5", "space_group": "C2/m", "share_of_atoms": 0.625, "formation_energy_eV_per_atom": -0.934, "structure_is_from": "our own calculations"}, {"formula": "TiNb2C3", "space_group": "C2/m", "share_of_atoms": 0.375, "formation_energy_eV_per_atom": -0.78, "structure_is_from": "Alexandria"}], "energy_above_that_mixture_meV_per_atom": 9}, "notes_on_the_results": {"notes": ["Through its 6 C, Ti1 shares edges with 6 Ti, 4 Ta and 2 Nb, and corners with 6 Nb. Through its 6 C, Ti2 shares edges with 6 Ti, 2 Ta and 4 Nb, and corners with 6 Ta. Through its 6 C, Ta shares edges with 6 Ti, 2 Ta and 4 Nb, and corners with 6 Ti. Through its 6 C, Nb shares edges with 6 Ti, 4 Ta and 2 Nb, and corners with 6 Ti.", "The formation energy is relative to ω-Ti (lower in r²SCAN than its usual form), bcc Ta, bcc Nb and graphite.", "No lower state came from starting with parallel or opposed spins."]}, "run_times": {"relaxation_and_ground_state": ["The learned potential PET-MAD, first guess at the structure, which DFT may not use (8 atoms): 10 s on 4 vCPUs (AMD EPYC).", "r²SCAN single point, 7 runs (8 atoms): from 9 s (420 k-points, light settings) to 16 s (384 k-points, spin-polarised, light settings) on 4 vCPUs (AMD EPYC), summing to 90 s.", "r²SCAN single point, 5 runs: from 6 s (8 atoms, 1,008 k-points) to 16 s (16 atoms, 192 k-points, spin-polarised, light settings) on 16 vCPUs (AMD EPYC), summing to 58 s.", "r²SCAN relaxation, 2 runs (8 atoms): 9 s (420 k-points, 5 steps) and 12 s (1,008 k-points, 4 steps) on 16 vCPUs (AMD EPYC).", "r²SCAN single point with band energies (8 atoms, 540 k-points, bands at 690 k-points): 9 s on 16 vCPUs (AMD EPYC).", "r²SCAN single point with density of states (8 atoms, 250 k-points, 2,000-point k-mesh for the density of states): 8 s on 16 vCPUs (AMD EPYC).", "r²SCAN+SOC single point with density of states (8 atoms, 250 k-points, 2,000-point k-mesh for the density of states): 25 s on 16 vCPUs (AMD EPYC).", "Together these used 39 vCPU-minutes."]}}